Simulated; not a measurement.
{"formula": "CsRbAgAs", "space_group": "P2_1/m", "property": "Bader charges", "method": {"name": "r²SCAN+rVV10, with Bader's analysis of the density", "program": "our DFT code", "known_error": "In our tests on over 100 crystals, our DFT code's and VASP's mean charges of an element differed by 0.01 e in the median, and by about 0.3 e at most, in perchlorates, where our DFT code's match a calculation with all the electrons."}, "notes": ["A Bader charge is not an oxidation state: in a salt it's usually smaller, and in an alloy it also counts how the atoms share the space.", "Our own script averages the atoms' charges, and gives any maximum of the density on a bond between two like atoms of a non-metal or metalloid to those atoms.", "The remaining notes are on the crystal's structure and ground state.", "The gap in r²SCAN+rVV10 is typically 20 to 30% too narrow, by our tests."], "structure": {"cell": {"a": 6.487, "b": 6.218, "c": 6.991, "beta": 106.41}, "sites": [["Cs", "2e", 0.4535, 0.25, 0.8194], ["Rb", "2e", 0.8051, 0.25, 0.4915], ["Ag", "2a", 0, 0, 0], ["As", "2e", 0.2287, 0.25, 0.2612]], "relaxed_in": "r²SCAN+rVV10", "starting_structure": "a calculated one from the Open Quantum Materials Database"}, "values": {"mean_charges_e": {"Cs": 0.69, "Rb": 0.73, "Ag": -0.23, "As": -1.18}, "mean_basin_volumes_Å3": {"Cs": 37.7, "Rb": 29.1, "Ag": 29.3, "As": 39.1}}, "ground_state": {"method": "r²SCAN+rVV10", "program": "our DFT code", "energy_above_hull_meV_per_atom": 1, "magnetic_order": "none"}, "run_times": {"this_property": ["Our DFT code, r²SCAN+rVV10 single point with Bader charges (8 atoms, 150 k-points): 47 s on 4 vCPUs (Intel Xeon)."]}}